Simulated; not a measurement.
{"formula": "ZnCo2O4", "space_group": "Fd-3m", "property": "the electronic and static permittivities, Born charges and optical vibrations at Γ", "method": {"name": "the dielectric response, starting from the crystal as relaxed in r²SCAN", "program": "our DFT code", "run_in": "r²SCAN", "as_run": ["Our DFT code calculated the response to a field and the vibrations at Γ by perturbation theory in r²SCAN, for the relaxed crystal. The k-mesh may be coarse for the vibrations. It wasn't refined further, since a small error in their forces would change the static permittivity by under 4%."], "by_quantity": ["birefringence: r²SCAN, of the electrons alone, at long wavelengths; in size", "refractive index: r²SCAN, of the electrons alone, at long wavelengths"], "in_general": "Perturbation theory gives the electronic permittivity and, except in most magnets, the Born charges. Where it can't take the ground state's functional, another stands in. Harmonic vibrations give the ions' part. Against measurements, r²SCAN's electronic permittivity was typically 5% off (HSE06's 2%), at worst 31% high or 66% low, and the top frequency 3%. Across 120 crystals, r²SCAN's static permittivity was typically 4% off below 20, and 21% above. Our DFT code gives the electrons' response and force constants. A repeat uses VASP. Our own scripts take slopes where runs give only forces or Berry phases, impose symmetry and sum rules, find the modes, and apply Gonze and Lee's formulas."}, "notes": ["Our DFT code calculated the response to a field and the vibrations at Γ by perturbation theory in r²SCAN, for the relaxed crystal. The k-mesh may be coarse for the vibrations. It wasn't refined further, since a small error in their forces would change the static permittivity by under 4%."], "values": {"electronic_permittivity": 6.82, "static_permittivity": 9.8, "refractive_index": 2.612, "birefringence": 0, "lowest_optical_vibration_at_Γ_in_cm⁻¹": 184, "highest_vibration_at_Γ_without_the_longitudinal_shift_in_cm⁻¹": 725, "highest_vibration_at_Γ_with_the_longitudinal_shift_in_cm⁻¹": 725}, "structure": {"origin_choice": 2, "cell": {"a": 8.06}, "sites": [["Zn", "8a", 0.125, 0.125, 0.125], ["Co", "16d", 0.5, 0.5, 0.5], ["O", "32e", 0.2641, 0.2641, 0.2641]], "relaxed_in": "r²SCAN", "starting_structure": "a calculated one from the Materials Project"}, "notes_on_the_results": {"notes": ["Electronic permittivity ε∞, with the ions held: 6.82. Well below the gap and above the vibrations, the mean gives a refractive index of 2.612.", "Born charges in e, as means over directions: Zn +2.25, Co +2.30 (principal values +1.66, +1.66 and +3.58), O −1.71.", "Static permittivity, with the ions free and the cell held: 9.82. Of the 3.00 that the ions add to the mean, 1.66 comes from the vibration at 580 cm⁻¹ (kinetic energy 70% O and 30% Co), 0.83 from that at 203 cm⁻¹ (64% Zn, 26% Co and 10% O) and 0.33 from that at 665 cm⁻¹ (85% O and 14% Co). The polar vibrations' mean frequency, weighted by what each adds and taken over inverse squares, is 333 cm⁻¹.", "Optical vibrations at Γ, without the longitudinal shift, in cm⁻¹: 184 (×3), 203* (×3), 245 (×3), 375 (×2), 395* (×3), 468 (×3), 484, 498 (×2), 530 (×3), 533 (×2), 533 (×3), 580* (×3), 633 (×3), 665* (×3), 700, 725. Those marked * are infrared-active. The lowest one's kinetic energy is 95% Zn, and the highest one's 100% O. With the field that a long polar wave brings, the polar vibrations reach 700 cm⁻¹ at most, so the highest frequency is still the 725 of one that isn't polar."]}, "run_times": {"this_calculation": ["Our DFT code, r²SCAN DFPT Γ-point phonons, permittivity and Born charges with their ground state (14 atoms, 5×5×5 k-mesh, further k-points of its own for the field's response): 26 s on 16 vCPUs (AMD EPYC)."]}}